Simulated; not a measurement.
{"material": "monolayer PtTe₂ on Nb₂CS₂", "family": "contacts to monolayer semiconductors", "design": {"channel": "1T-PtTe2", "contact": "Nb2CS2", "face": null}, "system": "monolayer PtTe₂ on Nb₂CS₂", "channel": "PtTe₂", "contact": "Nb₂CS₂", "contact_structure": "sulfur-ended MXene", "contact_face": "(0001)", "method": "One unstrained sheet on a slab of the contact, relaxed in r²SCAN+rVV10 by our DFT code, with 0.1 eV of Gaussian smearing, from a structure that the learned potential PET-MAD had chosen and relaxed. The free sheet's HSE06 band edges, with spin–orbit shifts from r²SCAN in VASP, are placed by the electrostatic potential at the sheet's innermost atoms. The values are the cells' weighted mean.", "check_against_measurements": {"summary": "Against published spectra of 18 monolayers on clean conductors (such as those of Bruix et al.), hole barriers were 0.20 eV off (root mean square, and 0.64 at worst), and the change from one channel to another 0.13 eV off, while three monolayer transistors' electron barriers (Xing et al. and Liu et al.) were 0.16 to 0.63 eV under the calculated ones. The change from one contact to another is much less sure: in those spectra it was 0.23 eV off, no better than predicting no change (0.20), and in devices, mostly of thicker flakes that were calculated as one sheet, it was 0.34 eV off against 0.42, a gain that rests on one laboratory's series, with only 5 of 14 large calculated changes measured at half their size or more. One more measured contact gave no result, as its relaxation didn't settle. A later comparison, with one spectrum each of MoSSe, WSSe, PtTe₂, phosphorene, arsenene and PbI₂ (such as that of Sakano et al.), was worse: their hole barriers were 0.38 eV off (0.73 for phosphorene), and a change of channel 0.41 eV, against 0.73 for predicting none. Beyond those, only the dichalcogenides of Mo and W, PtSe₂, InSe and GaSe were compared. The other properties, the metallic compounds and most of the other contacts weren't.", "properties": {"electron barrier": {"bar": "missed, with an error of 0.23 eV in a change of contact in spectra, against 0.20 for predicting no change, though it met the bar in devices and, over all the spectra, for a change of channel", "least_change_taken_as_resolved": "0.45 eV"}, "hole barrier": {"bar": "missed, with an error of 0.23 eV in a change of contact in spectra, against 0.20 for predicting no change, though it met the bar in devices and, over all the spectra, for a change of channel", "least_change_taken_as_resolved": "0.45 eV"}}, "failed": {"a barrier's change between two contacts, against spectra": "an error in a change of 0.23 eV, against a bar of 0.40 and 0.20 for predicting no change, though it beat that against devices"}}, "limits": "This is an ideal, clean and static contact to an undoped sheet, unlike a metal that is evaporated straight onto one. The free sheet's edges are moved rigidly, which leaves out the contact's screening of the gap and the mixing of their states. Barriers read from transistors can be far lower. Only pure Fe, Co and Ni have spin, and no charge density wave is looked for, though a contact's free top layer can relax into one. The sheet can shift one thin slab's work function by up to about 0.3 eV.", "caution": "Some of these results are doubtful; see the notes after them.", "definitions": "The electron barrier is the sheet's conduction edge less the Fermi level, and the hole barrier the Fermi level less its valence edge. The spacing is between the two facing planes of atoms. The work of separation parts the two without letting either relax.", "free_sheet": {"structure": "1T", "lattice_A": [3.959, 3.959], "ionisation_energy_eV": 4.578, "electron_affinity_eV": 3.926}, "values": {"electron_barrier_eV": 1.011, "hole_barrier_eV": -0.36, "work_function_of_slab_underside_eV": 5.823, "vacuum_level_change_on_adding_sheet_eV": -0.916, "rigid_work_of_separation_J_per_m2": 0.345, "spacing_between_outer_planes_A": 3.285}, "cells": [{"contact_thickness": "2 layers", "contact_strains": [0.0045, 0.0045], "area_A2": 122.14, "weight": 1, "values": {"electron_barrier_eV": 1.011, "hole_barrier_eV": -0.36, "work_function_of_slab_underside_eV": 5.823, "vacuum_level_change_on_adding_sheet_eV": -0.916, "rigid_work_of_separation_J_per_m2": 0.345, "spacing_between_outer_planes_A": 3.285}, "largest_force_eV_per_A": 0.008, "structure_from_learned_potential": {"cell_A": [[11.876, 0.0, 0.0], [-5.938, 10.285, 0.0], [0.0, 0.0, 34.613]], "symbols": ["Te", "Pt", "Te", "Te", "Pt", "Te", "Te", "Pt", "Te", "Te", "Pt", "Te", "Te", "Pt", "Te", "Te", "Pt", "Te", "Te", "Pt", "Te", "Te", "Pt", "Te", "Te", "Pt", "Te", "S", "S", "S", "S", "S", "S", "S", "S", "S", "S", "S", "S", "S", "Nb", "Nb", "Nb", "Nb", "Nb", "Nb", "Nb", "Nb", "Nb", "Nb", "Nb", "Nb", "Nb", "C", "C", "C", "C", "C", "C", "C", "C", "C", "C", "C", "C", "C", "Nb", "Nb", "Nb", "Nb", "Nb", "Nb", "Nb", "Nb", "Nb", "Nb", "Nb", "Nb", "Nb", "S", "S", "S", "S", "S", "S", "S", "S", "S", "S", "S", "S", "S", "S", "S", "S", "S", "S", "S", "S", "S", "S", "S", "S", "S", "S", "Nb", "Nb", "Nb", "Nb", "Nb", "Nb", "Nb", "Nb", "Nb", "Nb", "Nb", "Nb", "Nb", "C", "C", "C", "C", "C", "C", "C", "C", "C", "C", "C", "C", "C", "Nb", "Nb", "Nb", "Nb", "Nb", "Nb", "Nb", "Nb", "Nb", "Nb", "Nb", "Nb", "Nb", "S", "S", "S", "S", "S", "S", "S", "S", "S", "S", "S", "S", "S"], "positions_A": [[3.917, 6.844, 27.577], [3.904, 9.134, 26.157], [5.898, 8.017, 24.73], [1.929, 10.283, 27.579], [1.918, 12.558, 26.131], [3.905, 11.402, 24.731], [-0.059, 13.714, 27.544], [-0.048, 16.005, 26.128], [1.954, 14.852, 24.739], [7.855, 6.865, 27.573], [7.863, 9.152, 26.154], [9.85, 7.997, 24.748], [5.878, 10.285, 27.574], [5.869, 12.571, 26.155], [7.837, 11.437, 24.73], [3.879, 13.706, 27.574], [3.905, 16.003, 26.172], [5.881, 14.866, 24.749], [11.814, 6.857, 27.613], [11.816, 9.138, 26.177], [13.787, 7.994, 24.75], [9.839, 10.308, 27.577], [9.826, 12.579, 26.131], [11.799, 11.4, 24.739], [7.851, 13.706, 27.577], [7.852, 16.003, 26.177], [9.82, 14.887, 24.739], [-0.003, -0.001, 21.521], [3.209, 0.787, 21.511], [0.915, 3.157, 21.52], [-1.381, 5.543, 21.519], [-3.665, 7.911, 21.518], [6.405, 1.591, 21.494], [4.114, 3.941, 21.493], [1.826, 6.319, 21.519], [-0.45, 8.706, 21.52], [9.588, 2.386, 21.51], [7.294, 4.75, 21.492], [5.013, 7.109, 21.508], [2.744, 9.498, 21.518], [6.392, 8.438, 19.893], [-2.281, 9.225, 19.894], [1.372, 1.315, 19.894], [-0.911, 3.695, 19.894], [-3.198, 6.068, 19.889], [0.918, 10.018, 19.89], [4.571, 2.104, 19.881], [2.282, 4.479, 19.89], [0.0, 6.855, 19.898], [10.051, 0.529, 19.893], [7.768, 2.904, 19.88], [5.477, 5.273, 19.879], [3.194, 7.646, 19.893], [-4.112, 9.758, 18.713], [5.025, 0.261, 18.709], [2.737, 2.636, 18.71], [0.453, 5.014, 18.711], [-1.827, 7.386, 18.711], [8.222, 1.055, 18.708], [5.936, 3.429, 18.702], [3.648, 5.802, 18.708], [1.368, 8.174, 18.711], [-0.458, 1.849, 18.713], [9.135, 4.225, 18.707], [6.849, 6.596, 18.708], [4.564, 8.967, 18.712], [-0.002, 0.001, 17.531], [3.195, 0.788, 17.53], [0.911, 3.164, 17.531], [-1.371, 5.539, 17.531], [-3.657, 7.913, 17.53], [6.395, 1.581, 17.526], [4.107, 3.954, 17.526], [1.824, 6.329, 17.531], [-0.458, 8.701, 17.531], [9.593, 2.375, 17.529], [7.307, 4.749, 17.526], [5.02, 7.122, 17.529], [2.74, 9.494, 17.53], [6.395, 8.439, 15.915], [-2.284, 9.23, 15.915], [1.37, 1.319, 15.915], [-0.914, 3.692, 15.915], [-3.197, 6.065, 15.915], [0.914, 10.021, 15.915], [4.568, 2.11, 15.915], [2.284, 4.483, 15.915], [0.0, 6.856, 15.915], [10.049, 0.527, 15.915], [7.765, 2.901, 15.915], [5.481, 5.274, 15.915], [3.197, 7.648, 15.915], [0.0, 0.0, 12.598], [3.197, 0.791, 12.598], [0.914, 3.164, 12.598], [-1.37, 5.538, 12.598], [-3.654, 7.911, 12.598], [6.395, 1.582, 12.598], [4.111, 3.956, 12.598], [1.827, 6.329, 12.598], [-0.457, 8.702, 12.598], [9.592, 2.373, 12.598], [7.308, 4.747, 12.598], [5.024, 7.12, 12.598], [2.741, 9.494, 12.598], [6.395, 8.439, 10.982], [-2.284, 9.23, 10.982], [1.37, 1.319, 10.982], [-0.914, 3.692, 10.982], [-3.197, 6.065, 10.982], [0.914, 10.021, 10.982], [4.568, 2.11, 10.982], [2.284, 4.483, 10.982], [0.0, 6.856, 10.982], [10.049, 0.527, 10.982], [7.765, 2.901, 10.982], [5.481, 5.274, 10.982], [3.197, 7.648, 10.982], [-4.111, 9.757, 9.797], [5.024, 0.264, 9.797], [2.741, 2.637, 9.797], [0.457, 5.01, 9.797], [-1.827, 7.384, 9.797], [8.222, 1.055, 9.797], [5.938, 3.428, 9.797], [3.654, 5.802, 9.797], [1.37, 8.175, 9.797], [-0.457, 1.846, 9.797], [9.135, 4.219, 9.797], [6.851, 6.593, 9.797], [4.568, 8.966, 9.797], [0.0, 0.0, 8.618], [3.197, 0.791, 8.618], [0.914, 3.164, 8.618], [-1.37, 5.538, 8.618], [-3.654, 7.911, 8.618], [6.395, 1.582, 8.618], [4.111, 3.956, 8.618], [1.827, 6.329, 8.618], [-0.457, 8.702, 8.618], [9.592, 2.373, 8.618], [7.308, 4.747, 8.618], [5.024, 7.12, 8.618], [2.741, 9.494, 8.618], [6.395, 8.439, 7.0], [-2.284, 9.23, 7.0], [1.37, 1.319, 7.0], [-0.914, 3.692, 7.0], [-3.197, 6.065, 7.0], [0.914, 10.021, 7.0], [4.568, 2.11, 7.0], [2.284, 4.483, 7.0], [0.0, 6.856, 7.0], [10.049, 0.527, 7.0], [7.765, 2.901, 7.0], [5.481, 5.274, 7.0], [3.197, 7.648, 7.0]]}, "structure_after_dft": {"cell_A": [[11.876, 0.0, 0.0], [-5.938, 10.285, 0.0], [0.0, 0.0, 34.613]], "symbols": ["Te", "Pt", "Te", "Te", "Pt", "Te", "Te", "Pt", "Te", "Te", "Pt", "Te", "Te", "Pt", "Te", "Te", "Pt", "Te", "Te", "Pt", "Te", "Te", "Pt", "Te", "Te", "Pt", "Te", "S", "S", "S", "S", "S", "S", "S", "S", "S", "S", "S", "S", "S", "Nb", "Nb", "Nb", "Nb", "Nb", "Nb", "Nb", "Nb", "Nb", "Nb", "Nb", "Nb", "Nb", "C", "C", "C", "C", "C", "C", "C", "C", "C", "C", "C", "C", "C", "Nb", "Nb", "Nb", "Nb", "Nb", "Nb", "Nb", "Nb", "Nb", "Nb", "Nb", "Nb", "Nb", "S", "S", "S", "S", "S", "S", "S", "S", "S", "S", "S", "S", "S", "S", "S", "S", "S", "S", "S", "S", "S", "S", "S", "S", "S", "S", "Nb", "Nb", "Nb", "Nb", "Nb", "Nb", "Nb", "Nb", "Nb", "Nb", "Nb", "Nb", "Nb", "C", "C", "C", "C", "C", "C", "C", "C", "C", "C", "C", "C", "C", "Nb", "Nb", "Nb", "Nb", "Nb", "Nb", "Nb", "Nb", "Nb", "Nb", "Nb", "Nb", "Nb", "S", "S", "S", "S", "S", "S", "S", "S", "S", "S", "S", "S", "S"], "positions_A": [[3.903, 6.846, 27.488], [3.897, 9.128, 26.072], [5.89, 8.002, 24.666], [1.924, 10.271, 27.489], [1.913, 12.553, 26.072], [3.89, 11.402, 24.665], [-0.066, 13.707, 27.475], [-0.056, 15.998, 26.072], [1.938, 14.845, 24.69], [7.855, 6.863, 27.486], [7.858, 9.144, 26.07], [9.845, 7.99, 24.677], [5.874, 10.279, 27.473], [5.864, 12.565, 26.069], [7.838, 11.432, 24.663], [3.885, 13.7, 27.485], [3.899, 15.995, 26.094], [5.872, 14.861, 24.676], [11.809, 6.852, 27.514], [11.81, 9.131, 26.097], [13.78, 7.988, 24.677], [9.83, 10.292, 27.487], [9.821, 12.571, 26.071], [11.793, 11.402, 24.688], [7.838, 13.703, 27.486], [7.846, 15.998, 26.096], [9.819, 14.875, 24.688], [-0.001, -0.0, 21.409], [3.212, 0.788, 21.392], [0.919, 3.16, 21.402], [-1.38, 5.543, 21.402], [-3.663, 7.91, 21.4], [6.406, 1.594, 21.368], [4.117, 3.941, 21.367], [1.828, 6.319, 21.403], [-0.45, 8.707, 21.405], [9.588, 2.389, 21.39], [7.294, 4.75, 21.364], [5.014, 7.108, 21.388], [2.743, 9.5, 21.402], [6.388, 8.439, 19.78], [-2.283, 9.225, 19.782], [1.373, 1.314, 19.781], [-0.909, 3.696, 19.78], [-3.2, 6.067, 19.774], [0.916, 10.023, 19.777], [4.572, 2.103, 19.763], [2.285, 4.48, 19.776], [0.0, 6.856, 19.786], [10.051, 0.532, 19.78], [7.769, 2.907, 19.762], [5.474, 5.274, 19.761], [3.192, 7.649, 19.781], [-4.111, 9.755, 18.594], [5.026, 0.258, 18.586], [2.739, 2.634, 18.586], [0.456, 5.012, 18.591], [-1.826, 7.384, 18.591], [8.225, 1.054, 18.586], [5.938, 3.428, 18.576], [3.648, 5.802, 18.584], [1.369, 8.174, 18.591], [-0.455, 1.847, 18.594], [9.139, 4.224, 18.584], [6.85, 6.596, 18.584], [4.565, 8.968, 18.593], [-0.0, 0.0, 17.407], [3.196, 0.786, 17.404], [0.913, 3.162, 17.406], [-1.37, 5.54, 17.406], [-3.656, 7.913, 17.406], [6.398, 1.58, 17.398], [4.108, 3.953, 17.398], [1.826, 6.328, 17.407], [-0.456, 8.702, 17.407], [9.597, 2.375, 17.404], [7.308, 4.75, 17.397], [5.02, 7.124, 17.403], [2.743, 9.494, 17.406], [6.395, 8.439, 15.788], [-2.284, 9.23, 15.788], [1.37, 1.319, 15.788], [-0.914, 3.692, 15.788], [-3.197, 6.065, 15.788], [0.914, 10.021, 15.788], [4.568, 2.11, 15.788], [2.284, 4.483, 15.788], [0.0, 6.856, 15.788], [10.049, 0.527, 15.788], [7.765, 2.901, 15.788], [5.481, 5.274, 15.788], [3.197, 7.648, 15.788], [0.0, 0.0, 12.757], [3.197, 0.791, 12.757], [0.914, 3.164, 12.757], [-1.37, 5.538, 12.757], [-3.654, 7.911, 12.757], [6.395, 1.582, 12.757], [4.111, 3.956, 12.757], [1.827, 6.329, 12.757], [-0.457, 8.702, 12.757], [9.592, 2.373, 12.757], [7.308, 4.747, 12.757], [5.024, 7.12, 12.757], [2.741, 9.494, 12.757], [6.395, 8.439, 11.142], [-2.284, 9.23, 11.142], [1.37, 1.319, 11.142], [-0.914, 3.692, 11.142], [-3.197, 6.065, 11.142], [0.914, 10.021, 11.142], [4.568, 2.11, 11.142], [2.284, 4.483, 11.142], [0.0, 6.856, 11.142], [10.049, 0.527, 11.142], [7.765, 2.901, 11.142], [5.481, 5.274, 11.142], [3.197, 7.648, 11.142], [-4.111, 9.757, 9.954], [5.024, 0.264, 9.954], [2.741, 2.637, 9.954], [0.457, 5.01, 9.954], [-1.827, 7.384, 9.954], [8.222, 1.055, 9.954], [5.938, 3.428, 9.954], [3.654, 5.802, 9.954], [1.37, 8.175, 9.954], [-0.457, 1.846, 9.954], [9.135, 4.219, 9.954], [6.851, 6.593, 9.954], [4.568, 8.966, 9.954], [0.0, 0.0, 8.769], [3.197, 0.791, 8.769], [0.914, 3.164, 8.769], [-1.37, 5.538, 8.769], [-3.654, 7.911, 8.769], [6.395, 1.582, 8.769], [4.111, 3.956, 8.769], [1.827, 6.329, 8.769], [-0.457, 8.702, 8.769], [9.592, 2.373, 8.769], [7.308, 4.747, 8.769], [5.024, 7.12, 8.769], [2.741, 9.494, 8.769], [6.395, 8.439, 7.153], [-2.284, 9.23, 7.153], [1.37, 1.319, 7.153], [-0.914, 3.692, 7.153], [-3.197, 6.065, 7.153], [0.914, 10.021, 7.153], [4.568, 2.11, 7.153], [2.284, 4.483, 7.153], [0.0, 6.856, 7.153], [10.049, 0.527, 7.153], [7.765, 2.901, 7.153], [5.481, 5.274, 7.153], [3.197, 7.648, 7.153]]}}], "notes_on_the_results": {"notes": ["in the slab's own method the sheet's valence edge lies at +0.03 eV from the Fermi level, so with 0.1 eV of smearing holes enter that band and hold the Fermi level there; the hole barrier uses HSE06's edge with its spin–orbit shift, which lies at +0.33 eV from that one", "a negative hole barrier means that there is none, and its size is overstated, by up to 0.33 eV, since in the slab's own method, which has no spin–orbit coupling, that band begins to fill so much later"]}, "run_times": ["starting structure from the learned potential PET-MAD (157 atoms): 46 s on 16 vCPUs (Intel Xeon).", "r²SCAN+rVV10 relaxation in our DFT code (157 atoms): 1,046 s on 60 vCPUs (Intel Xeon).", "r²SCAN+rVV10 single point in our DFT code (157 atoms): 436 s on 60 vCPUs (Intel Xeon).", "r²SCAN+rVV10 single points on the whole and its two parts in our DFT code (157 atoms): 330 s on 60 vCPUs (AMD EPYC)."]}